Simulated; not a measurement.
{"formula": "La10OSe14", "space_group": "I4_1/acd", "property": "a calculation that gave no result", "of": "the gap and the moments in HISS, a hybrid with two range separations", "method": {"name": "a middle-range hybrid, starting from the crystal as relaxed in r²SCAN+rVV10", "program": "The DFT code for the ground state", "in_general": "HISS has exact exchange only at middle range (Lucero et al., 2012). Spin–orbit coupling and zero-point motion are left out. Allowing for those, in our tests it usually beat HSE06 in main-group semiconductors above 1.5 eV (tetrahedral ones mostly within 0.3), copper and silver halides, and wide-gap ionic crystals, though there it stays too narrow. Narrower gaps were too wide, and transition-metal oxides' by up to 3 eV. The DFT code gives the levels and the moments, and our own scripts find the band edges among them."}, "notes": ["Its times may leave out other runs that it had begun."], "structure": {"origin_choice": 2, "cell": {"a": 15.925, "c": 21.052}, "sites": [["La", "16f", 0.1336, 0.3836, 0.125], ["La", "32g", 0.0049, 0.3795, 0.31], ["La", "32g", 0.1298, 0.0273, 0.0472], ["O", "8a", 0, 0.25, 0.375], ["Se", "16e", 0.3545, 0, 0.25], ["Se", "32g", 0.0223, 0.1186, 0.5013], ["Se", "32g", 0.0387, 0.0713, 0.1719], ["Se", "32g", 0.1575, 0.071, 0.9073]], "relaxed_in": "r²SCAN+rVV10", "starting_structure": "a measured one from the Crystallography Open Database"}, "notes_on_the_results": {"notes": ["For this cell, the quick way to the hybrid's levels needs more memory than its run had here, and the other way might outlast the hours that it's given."]}, "run_times": {"this_calculation": ["The DFT code, check of an input that wasn't run, unfinished: 33 s on 32 vCPUs (AMD EPYC)."]}}